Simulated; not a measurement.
{"formula": "CrAsTe", "space_group": "P2_13", "property": "magnetic ground state among collinear orders", "method": {"name": "r²SCAN", "program": "dft", "known_error": "On insulators without a U in our tests, it told rightly whether a magnet has a net moment or is an antiferromagnet in 124 of 135, missed measured ordered moments by 0.4 μB on average, and gave an order to 9 of 22 that really have none. Its competing phases and elements may have used one too. Put on one zero, their energies agreed within 0.13 meV per atom in nine of ten, but about one magnetic run in fifty ended in another state."}, "notes": ["The moments are spins alone, and a site's is that within a sphere whose radius is about 0.4 of its atom's shortest bond.", "The values with spin–orbit coupling rest on a further run, with no atom moved and the spins started along c. All the others leave it out."], "caution": "Some of these results are doubtful; see the notes after them.", "values": {"magnetic_order": "ferromagnetic", "kind_of_order_is_decided_in_this_method": true, "net_moment_μB_per_formula_unit": 3.0, "magnetisation_T": 0.54, "site_moments_μB": {"Cr": 3.0, "As": -0.16, "Te": -0.08}, "with_spin_orbit": {"sizes_of_spin_moments_μB": {"Cr": 3.0, "As": 0.16}, "net_spin_moment_μB_per_formula_unit": 3.0}, "without_it_on_the_same_k_points": {"sizes_of_spin_moments_μB": {"Cr": 3.0, "As": 0.16}, "net_spin_moment_μB_per_formula_unit": 3.0}, "list_of_orders": [{"order": "parallel spins", "energy_meV_per_magnetic_atom": 0}, {"order": "spins opposed in 1/4 of the Cr–Cr pairs at 4.39 Å and 1/4 at 4.66 Å", "energy_meV_per_magnetic_atom": 39}, {"order": "spins opposed in 1/3 of the Cr–Cr pairs at 4.39 Å and 1/3 at 4.66 Å", "energy_meV_per_magnetic_atom": 49}, {"order": "spins opposed in 1/3 of the Cr–Cr pairs at 4.39 Å and 2/3 at 4.66 Å", "energy_meV_per_magnetic_atom": 65}]}, "structure": {"cell": {"a": 6.39}, "sites": [["Cr", "4a", 0.2655, 0.2655, 0.2655], ["As", "4a", 0.8689, 0.8689, 0.8689], ["Te", "4a", 0.6325, 0.6325, 0.6325]], "relaxed_in": "r²SCAN", "starting_structure": "a calculated one from the Alexandria database"}, "ground_state": {"method": "r²SCAN", "program": "dft", "energy_above_hull_meV_per_atom": 5}, "notes_on_the_results": {"notes": ["By their coarse meshes of k-points, the list's energies can be several meV off.", "This is the lowest state found from nine collinear starts. The list's distances and energies, per Cr, are from rougher runs with fewer k-points, on the structure relaxed from parallel spins. With the two compared states relaxed and with the full k-points, the best other state of short period (spins opposed in 2/3 of the pairs at 4.39 Å and 2/3 at 4.66 Å) lies 100 meV per Cr higher. An order that turns over less often, as with two layers up and two down, lies closer to parallel spins, at +38 meV per Cr with the full k-points, but isn't counted as the best other state. At least one more order whose period is longer than the shortest in its direction lies closer too, and isn't counted either. The list leaves out further states, from +70 up.", "Without a U, the gap in r²SCAN of a compound with moments on an open d shell can be several times too narrow."]}}